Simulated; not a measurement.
{"film": "amorphous Sn–Zn oxide (Sn:Zn = 1:2)", "defect": "a proton", "series": "Protons in whole cells of amorphous oxides, from film to film", "method": "Plane-wave PAW DFT in our DFT code, at the one k-point (¼, ¼, ¼) and at the film's own fixed lattice. r²SCAN found the structures, with the middle of a smooth cutoff at 330 eV in the searches and then at 540 eV. HSE06, DD-PBE0 and HISS are single points at those structures, at 510 eV. DD-PBE0 has 1/ε∞ = 0.269 of exact exchange, by the film's calculated ε∞, and HISS is a double range-separated hybrid. An even number of electrons was relaxed without spin, and then tested for a lower magnetic state in r²SCAN, but not in the hybrids. \"HSE06, relaxed\" has each structure converged again in HSE06. The search alone was at the k-point (½, ½, ½). A site is named by the metals about its O in the perfect film. The proton was relaxed from three starts on every O, and from more on the lower ones, with no anneal of the film. The hydride was relaxed in holes throughout the cell, and again about the lowest. A minimum or a hop wasn't kept if its atoms that move over 0.5 Å are 20 or more, and form a chain across the cell, and so join their own images. A glass can relax for good when it's disturbed. So at low or limiting minima the defect was undone and the film relaxed, and any gain of over 0.05 eV was added back there, and at each minimum that is nearer to that film than to the first. That test can miss a gain, so a low site may still owe some of its depth to one. It can also find a gain that a form hadn't taken, which puts that form too high. At −1, H was also searched throughout the cell as a hydroxyl beside two electrons that metals trap, mostly by drawing two metals together as the O between them made way, or by making room for a lone pair on any Sn, Sb or Ge. That search was at (¼, ¼, ¼), and passed over any form whose undoing left the glass itself lower. Each such form has its own correction for images. It had no hops, so how fast it arises is unknown. Hops between those minima were then tried in rounds, the likeliest to carry the flow first, by nudged elastic bands or from guessed saddles, and each saddle was converged and relaxed down both sides. It gets the lesser of their gains, and lies no lower than either. A converged elastic band also joins its own ends, at its top, and a low one that failed to was run longer, with twice the images. A band can step over a narrow saddle or a gain, or pass through a minimum or a hop that spans the cell, and so may join its ends too low. The search paired only minima whose O lie within 3.5 Å in the perfect film, and tried at most two hops between two O. But the film can shift two O together, so a last stage also allowed pairs whose O lie further apart, and any hop that was guessed to be low. It tried those that were likely to lower the way across, in up to six rounds. The long-range barrier is the top of the lowest way that was found from a site to its own periodic image, over the cell's lowest site, without the zero-point energy. The diffusivity D is that of one defect in equilibrium on the whole periodic network, as the mean of three axes. The search aims at the lowest way in any direction, so D is often that of one channel, which repeats from cell to cell. Rates are from harmonic transition-state theory with quantum modes and no thermal expansion, times Skodje and Truhlar's tunnelling factor for a parabolic barrier. A prefactor is one saddle's rate divided by exp(−barrier/kT), so it includes the zero-point energy, which the barrier leaves out. Every method's rate has r²SCAN's prefactor, in which any other mode within 15 cm⁻¹ of zero counts as 15. The modes are the whole cell's, at the search's settings. A site's share of the time includes its vibrations' free energy, and a rate from the lowest site counts only for that site's share. Only the sites and saddles that matter most were converged at 540 eV, and have their own hybrids and modes. The rest keep the search's energies, moved as those moved on average, though a hybrid can reorder them by a few tenths of an eV. A step's free energy is never taken as lower than that of either end. Where unconverged minima more than halved D in that way, the weightiest were converged too. A missed hop would make D too low, and a missed deeper site too high. A real film also has rarer and deeper sites than one cell, and other defects that trap, so fewer defects should move more slowly there. A formation energy has the Fermi level at the same method's conduction edge, with the atoms at rest, counts O from ½O₂ and H from ½H₂, and has Kumagai and Oba's correction for a charge's images, as the mean over the cell's converged structures at that charge. The level is the Fermi level at which the lowest forms that were found at the two charges tie, wherever they lie in the cell. It's counted from that edge, so one in the gap is negative. D at the edge is for the Fermi level at the conduction edge, if the proton freely becomes the cell's lowest hydride or, where that was searched, its lowest hydroxyl beside two trapped electrons, which are assumed not to move. It counts H's own three modes in each. A hydride can in fact hop, which may raise it by several decades where the (+1/−1) level is in the gap, while a lower form at −1 would lower it. A metal counts as bonded to O and to H within 2.6 and 2.35 Å for Sn and 2.5 and 2.25 Å for Zn. A bond to O is broken or made if it passes that by 0.15 Å on both sides. Each quantity is over those cells that have it.", "film's_making": "The film is modelled by 6 cubic and periodic cells of 154 atoms, with no surface and no hydrogen of their own. They're fully oxidised (Sn at +4, Zn at +2), so no cation dopes them, and they have no carriers. A learned potential cooled each from a melt, at 30 K/ps from 1,900 to 700 K, at no pressure. Its cations began mixed at random, and cells so small can't show whether they would separate. 1 more of this film's cells was dropped for beginning to crystallise. r²SCAN relaxed the cells to zero pressure, though a cube keeps a shear stress, mostly of 1 to 2 GPa, and aged them: it put a vacancy (neutral, and +2) or a proton at each O, or a hydride beside each metal atom, relaxed, undid that and relaxed again, and kept forms that were over 0.04 eV lower with no O–O or metal–metal bond. A wider search can still find lower ones. A sputtered or ALD film isn't made so, and its structure may differ.", "known_errors": {"sites": "The following tests are of the same methods in amorphous In–Ga–Zn oxides, and not in this film. In six cells of different compositions, r²SCAN's search for the proton went on with more starts at every O and about 70% more hops, which lowered the lowest site in one, by 0.06 eV. An anneal by a learned potential, of 32 ps at up to 900 K, then led to a deeper site in two, by 0.12 and 0.18 eV (9 and 15% of the long-range barrier), or in all six, by up to 0.5, if changes that span the cell count. None of those cells was of lowered density. Some of a site's depth in a hybrid may be a gain of the film's that r²SCAN lacks. The remaining tests were of defects at single sites in such films. Forms in five compositions were relaxed again in cells eight times as large, in r²SCAN at the lower cutoff and with no new search. Some bare vacancies then gave their electrons to the band, and fell by 0.4 to 1.5 eV (30% of r²SCAN's gap or more), so the small cell can hold forms that a film wouldn't. They were all three neutral ones whose filled level lay within 0.3 eV of the conduction edge, three of 13 from there to 0.7, and seven of nine at +1 within 0.6, but none of 13 deeper forms. With electrons kept at the defect, 39 levels moved by 0.05 eV (root mean square; 4% of that gap), and 81 formation energies by 0.06, but 20 others, in which more than five atoms move over 0.5 Å, by 0.18 (15%). At the same structures, 16 r²SCAN levels differed in VASP by 0.04 eV, and 40 formation energies by 0.07 (root mean squares; 3 and 5% of the gap). From each method's conduction edge, 29 levels lay on average 0.57 eV higher in r²SCAN than in the RPA with G₀W₀'s edge, and 0.40 higher in HSE06 (19 and 14% of G₀W₀'s gap). DD-PBE0's and HISS's differed from the RPA's by 2 and 5% of it (root mean squares), though their gaps are 17% wider. Those tests were made before the hydroxyl was searched at −1. With about twice the starts its energy stayed within 0.05 eV at 17 of 24 sites, fell at six, by up to 0.3 eV (about 25% of r²SCAN's gap), and rose at one, by 0.4. A site then also starts from the whole cell's other minima, which lowered about one in eight, by a median of 0.3 eV and up to 1.2. Others may be missed by as much. In cells eight times as large, 20 forms with two electrons trapped beside one H were relaxed again too. Five of the nine whose filled level lay over r²SCAN's conduction edge or within 0.3 eV of it gave them to the band, but none of 11 deeper ones. With their electrons kept, their levels moved by 0.05 eV (root mean square; 3% of r²SCAN's gap). With the hydroxyl, 13 r²SCAN levels differed in VASP by 0.02 eV (2% of the gap), and 11 lay on average 0.57 eV over the RPA's, HSE06's 0.36 over, DD-PBE0's 0.04 under and HISS's 0.06 over (19, 12, 1 and 2% of G₀W₀'s gap). The correction for images puts its whole charge at the H, which by a model of two point charges lowers its level by about 0.02 eV.", "diffusion": "The following tests are of the same methods in amorphous In–Ga–Zn oxides, and not in this film. In six cells of different compositions, r²SCAN's search went on with more starts at every O and about 70% more hops, but within its limits on which minima it pairs. That moved the barrier by at most 0.04 eV (3%), and D at 300 °C by at most 0.4 of a decade. An anneal by a learned potential, of 32 ps at up to 900 K, then led to a deeper site in two, by 0.12 and 0.18 eV (9 and 15% of the barrier, and about a decade in D), or in all six, by up to 0.5, if changes that span the cell count. In 14 cells the lowest site and the two weightiest saddles were converged again in a cell eight times as large, in r²SCAN at the lower cutoff and with no new search. The heights of 27 saddles moved by 0.12 eV (root mean square; 9% of the mean barrier), and by up to 0.3, while 1 didn't converge. None of those cells was of lowered density. Some of a site's depth in a hybrid may be a gain of the film's that r²SCAN lacks. The remaining tests were of single hops in such films. At the full cutoff and with opposite finite differences, 12 hops' r²SCAN prefactors moved by 0.08 of a decade (root mean square; 20%), but the harmonic approximation itself wasn't tested. At the same structures, 31 r²SCAN barriers differed in VASP by 0.05 eV (root mean square; 6%). Against the RPA at the same structures, 36 barriers of defects with H were on average 12% lower in r²SCAN, and 7 to 8% in HSE06 and DD-PBE0, while HISS's scattered by 12%. For 24 of bare vacancies, the root mean square difference was 5% in HSE06 and DD-PBE0, 10% in r²SCAN and 14% in HISS."}, "lab_check": {"sites": "Nothing that this method gives for defects in this film has been checked against measurements. Against six measured amorphous oxides with Sn or Mg, HSE06's gaps were on average 31% too narrow, and HISS's and DD-PBE0's 12 and 15% off (root mean squares). What follows is of the same method in oxides of In, Ga and Zn alone. We found no measured thermodynamic level or formation energy of this defect in an amorphous film, so those and their trends with composition are unchecked. r²SCAN and HSE06 make H a shallow donor in crystalline ZnO, In₂O₃ and β-Ga₂O₃, as H or muonium is observed to be, while DD-PBE0 and HISS put its (+1/−1) level 0.3 eV under β-Ga₂O₃'s conduction edge. In dense amorphous InGaZnO₄ each method makes the lowest H⁺ stabler than the lowest H⁻ up to the conduction edge, in all eight cells, and in HSE06 no neutral atom was stable at any of 58 sites, as measured carriers and muons imply. A hydroxyl beside two trapped electrons, which was searched after that check, is stabler than the cell's lowest H⁺ at the edge in one of them in DD-PBE0 and HISS, and in none in r²SCAN or HSE06. With no bar set, H⁻'s filled level there (at the 50 or so sites where it stood out from the valence band) was on average 27% shallower in HSE06 than a measured state that grows with H but may be OH's, and 3 to 6% deeper in HISS and DD-PBE0. Five of hydrogen's harmonic wavenumbers in crystalline ZnO and In₂O₃ were 5.3% from measured ones in r²SCAN (root mean square, with the stretches' anharmonicity taken out), which just misses our bar of 5%. HSE06's gap of amorphous InGaZnO₄ is 21% under measured ones, and DD-PBE0's and HISS's are 8 to 9% over.", "diffusion": "Nothing that this method gives for defects in this film has been checked against measurements. Against six measured amorphous oxides with Sn or Mg, HSE06's gaps were on average 31% too narrow, and HISS's and DD-PBE0's 12 and 15% off (root mean squares). What follows is of the same method in oxides of In, Ga and Zn alone. For H⁺ in crystalline In₂O₃, HSE06's diffusivity at 450 °C was 6 times the measured one, within our bar of 30 times, but its activation energy was 44% (0.21 eV) too high, which misses our bar of 25%. In amorphous InGaZnO₄, HSE06's diffusivity (a geometric mean of eight cells) was off from four measured ones by a factor of 12 (from the logarithms' root mean square), within the bar of 30, being about 12 times too low at 100 °C and 19 times too high at 400. Its activation energy was 54% (0.44 eV) over the slope through those four, which misses the bar of 25%, and the other methods' were 46 to 68% over. The search was widened after the first comparison, in which HSE06 had a factor of 14 and 61%. The four are from one study, by way of a later paper's figure, of films rich in H whose ratio we took to be 1:1:1, and don't lie on one line: deuterium's slope up to 200 °C is 0.89 eV, and H's from 300 °C is 1.29. In crystalline ZnO, where we set no bar as measured slopes disagree, HSE06's diffusivity at 300 °C was about 85 times two measured ones, which traps may lower. Models of films' anneals and transistors' drift that were built on like calculations have missed their tests against measurements."}, "density_g/cm³": 5.98, "cells": 6, "the level (+1/−1) between a cell's lowest forms, with H⁻ alone at −1, from the conduction edge, in eV": {"cells": 6, "mean": {"r²SCAN": 0.93, "HSE06": 0.79, "DD-PBE0": 0.42, "HISS": 0.45, "HSE06, relaxed": 0.75}, "standard_deviation": {"r²SCAN": 0.1, "HSE06": 0.09, "DD-PBE0": 0.09, "HISS": 0.08, "HSE06, relaxed": 0.09}, "least": {"r²SCAN": 0.83, "HSE06": 0.72, "DD-PBE0": 0.35, "HISS": 0.34, "HSE06, relaxed": 0.67}, "most": {"r²SCAN": 1.12, "HSE06": 0.96, "DD-PBE0": 0.58, "HISS": 0.54, "HSE06, relaxed": 0.91}}, "the level (+1/−1) between a cell's lowest forms, with the lower of H⁻ and a hydroxyl beside two trapped electrons, from the conduction edge, in eV": {"cells": 6, "mean": {"r²SCAN": 0.58, "DD-PBE0": 0.01, "HISS": 0.05, "HSE06, relaxed": 0.34}, "standard_deviation": {"r²SCAN": 0.21, "HSE06": 0.2, "DD-PBE0": 0.21, "HISS": 0.21, "HSE06, relaxed": 0.2}, "least": {"r²SCAN": 0.29, "HSE06": 0.09, "DD-PBE0": -0.29, "HISS": -0.24, "HSE06, relaxed": 0.04}, "most": {"r²SCAN": 0.89, "HSE06": 0.66, "DD-PBE0": 0.28, "HISS": 0.26, "HSE06, relaxed": 0.6}, "note": "In 1 of those cells it rests on a trap that is shallow in r²SCAN, and half or more of such forms ionised in a larger cell of an In–Ga–Zn oxide."}, "a cell's lowest formation energy at charge +1, with the Fermi level at the conduction edge, in eV": {"cells": 6, "mean": {"r²SCAN": -1.23, "HSE06": -1.1, "DD-PBE0": -0.74, "HISS": -0.83, "HSE06, relaxed": -1.05}, "standard_deviation": {"r²SCAN": 0.08, "HSE06": 0.11, "DD-PBE0": 0.12, "HISS": 0.22, "HSE06, relaxed": 0.11}, "least": {"r²SCAN": -1.32, "HSE06": -1.27, "DD-PBE0": -0.93, "HISS": -1.23, "HSE06, relaxed": -1.2}, "most": {"r²SCAN": -1.12, "HSE06": -0.99, "DD-PBE0": -0.61, "HISS": -0.63, "HSE06, relaxed": -0.93}}, "a cell's lowest formation energy at charge −1 as H⁻, with the Fermi level at the conduction edge, in eV": {"cells": 6, "mean": {"r²SCAN": 0.62, "HSE06": 0.49, "DD-PBE0": 0.1, "HISS": 0.08, "HSE06, relaxed": 0.44}, "standard_deviation": {"r²SCAN": 0.22, "HSE06": 0.21, "DD-PBE0": 0.21, "HISS": 0.23, "HSE06, relaxed": 0.21}, "least": {"r²SCAN": 0.36, "HSE06": 0.17, "DD-PBE0": -0.23, "HISS": -0.31, "HSE06, relaxed": 0.15}, "most": {"r²SCAN": 0.96, "HSE06": 0.82, "DD-PBE0": 0.43, "HSE06, relaxed": 0.76}}, "the long-range barrier at charge +1, in eV": {"cells": 6, "mean": {"r²SCAN": 1.16, "HSE06": 1.25, "DD-PBE0": 1.27, "HISS": 1.42, "HSE06, relaxed": 1.25}, "standard_deviation": {"r²SCAN": 0.06, "HSE06": 0.1, "DD-PBE0": 0.12, "HISS": 0.29, "HSE06, relaxed": 0.1}, "least": {"r²SCAN": 1.06, "HSE06": 1.06, "DD-PBE0": 1.05, "HISS": 0.98, "HSE06, relaxed": 1.06}, "most": {"r²SCAN": 1.23, "HSE06": 1.34, "DD-PBE0": 1.38, "HISS": 1.79, "HSE06, relaxed": 1.34}}, "D's activation energy from 100 to 400 °C, in eV": {"cells": 6, "mean": {"r²SCAN": 1.04, "HSE06": 1.12, "DD-PBE0": 1.13, "HISS": 1.26, "HSE06, relaxed": 1.12}, "standard_deviation": {"r²SCAN": 0.05, "HSE06": 0.08, "DD-PBE0": 0.1, "HISS": 0.24, "HSE06, relaxed": 0.07}, "least": {"r²SCAN": 0.97, "HSE06": 1.01, "DD-PBE0": 0.99, "HISS": 0.91, "HSE06, relaxed": 1.01}, "most": {"r²SCAN": 1.1, "HSE06": 1.19, "DD-PBE0": 1.24, "HISS": 1.6}}, "the formation energy at charge +1 at the top of the lowest way of hops across a cell, with the Fermi level at the conduction edge, in eV": {"cells": 6, "mean": {"r²SCAN": -0.07, "HSE06": 0.15, "DD-PBE0": 0.54, "HISS": 0.59, "HSE06, relaxed": 0.2}, "standard_deviation": {"r²SCAN": 0.12, "HSE06": 0.14, "DD-PBE0": 0.15, "HISS": 0.17, "HSE06, relaxed": 0.14}, "least": {"r²SCAN": -0.22, "HSE06": -0.04, "DD-PBE0": 0.32, "HISS": 0.29, "HSE06, relaxed": 0.0}, "most": {"r²SCAN": 0.07, "HSE06": 0.33, "DD-PBE0": 0.73, "HISS": 0.72}}, "log10 of D, in cm²/s, at 100 °C": {"cells": 6, "mean": {"r²SCAN": -15.8, "HSE06": -16.6, "DD-PBE0": -16.8, "HISS": -18.3, "HSE06, relaxed": -16.6}, "standard_deviation": {"r²SCAN": 1.3, "HSE06": 1.1, "DD-PBE0": 1.1, "HISS": 2.6, "HSE06, relaxed": 1.1}}, "log10 of D, in cm²/s, at 200 °C": {"cells": 6, "mean": {"r²SCAN": -12.8, "HSE06": -13.4, "DD-PBE0": -13.6, "HISS": -14.7, "HSE06, relaxed": -13.4}, "standard_deviation": {"r²SCAN": 1.2, "HSE06": 1.0, "DD-PBE0": 1.0, "HISS": 1.9, "HSE06, relaxed": 1.0}}, "log10 of D, in cm²/s, at 300 °C": {"cells": 6, "mean": {"r²SCAN": -10.9, "HSE06": -11.4, "DD-PBE0": -11.5, "HISS": -12.4, "HSE06, relaxed": -11.3}, "standard_deviation": {"r²SCAN": 1.1, "HSE06": 0.9, "DD-PBE0": 0.9, "HISS": 1.5, "HSE06, relaxed": 0.9}}, "log10 of D, in cm²/s, at 400 °C": {"cells": 6, "mean": {"r²SCAN": -9.5, "HSE06": -9.9, "DD-PBE0": -10.0, "HISS": -10.7, "HSE06, relaxed": -9.9}, "standard_deviation": {"r²SCAN": 1.0, "HSE06": 0.9, "DD-PBE0": 0.9, "HISS": 1.2, "HSE06, relaxed": 0.9}}, "log10 of D at the edge, in cm²/s, at 100 °C": {"cells": 6, "mean": {"r²SCAN": -15.8, "HSE06": -16.6, "DD-PBE0": -18.8, "HISS": -20.1, "HSE06, relaxed": -16.6}, "standard_deviation": {"r²SCAN": 1.3, "HSE06": 1.0, "DD-PBE0": 2.9, "HISS": 3.4, "HSE06, relaxed": 1.1}}, "log10 of D at the edge, in cm²/s, at 200 °C": {"cells": 6, "mean": {"r²SCAN": -12.8, "HSE06": -13.4, "DD-PBE0": -15.1, "HISS": -16.1, "HSE06, relaxed": -13.4}, "standard_deviation": {"r²SCAN": 1.2, "HSE06": 1.0, "DD-PBE0": 2.3, "HISS": 2.6, "HSE06, relaxed": 1.0}}, "log10 of D at the edge, in cm²/s, at 300 °C": {"cells": 6, "mean": {"r²SCAN": -10.9, "HSE06": -11.4, "DD-PBE0": -12.7, "HISS": -13.4, "HSE06, relaxed": -11.4}, "standard_deviation": {"r²SCAN": 1.1, "HSE06": 0.9, "DD-PBE0": 1.9, "HISS": 2.0, "HSE06, relaxed": 0.9}}, "log10 of D at the edge, in cm²/s, at 400 °C": {"cells": 6, "mean": {"r²SCAN": -9.5, "HSE06": -9.9, "DD-PBE0": -11.0, "HISS": -11.6, "HSE06, relaxed": -9.9}, "standard_deviation": {"r²SCAN": 1.0, "HSE06": 0.9, "DD-PBE0": 1.6, "HISS": 1.6, "HSE06, relaxed": 0.9}}, "r²SCAN's_energy_at_charge_+1,_over_its_cell's_mean,_by_the_metals_about_the_O_eV": {"Zn3": "-0.55, with a standard deviation of 0.20 over the 8 of 8 such O that have a value", "SnZn2": "-0.23, with a standard deviation of 0.27 over the 96 of 98 such O that have a value", "Zn4": "-0.18, with a standard deviation of 0.31 over the 33 of 33 such O that have a value", "Sn2Zn": "-0.05, with a standard deviation of 0.24 over the 105 of 108 such O that have a value", "SnZn3": "0.02, with a standard deviation of 0.36 over the 156 of 158 such O that have a value", "Sn3": "0.29, with a standard deviation of 0.36 over the 20 of 20 such O that have a value", "Sn2Zn2": "0.29, with a standard deviation of 0.35 over the 74 of 74 such O that have a value", "Sn3Zn": "0.37, with a standard deviation of 0.35 over the 20 of 20 such O that have a value"}}